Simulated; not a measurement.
{"formula": "WCl6", "space_group": "R-3", "property": "the formation energy and the cohesive energy", "method": {"name": "the RPA on formation and cohesion, starting from the crystal as relaxed in r²SCAN+rVV10", "program": "VASP 6.6.1", "as_run": ["VASP calculated the energy by the RPA, with exact exchange, on r²SCAN's orbitals, for the structure that r²SCAN+rVV10 relaxed, and moved no atom."], "by_quantity": ["formation energy, cohesive energy: RPA"], "in_general": "Exact exchange plus correlation in the random-phase approximation (RPA), on r²SCAN's orbitals, for the relaxed crystal, its elements and most free atoms, without vibrations. It takes metals and magnets. In our tests it missed 41 measured formation enthalpies by 0.05 eV per atom on average, and r²SCAN by 0.07. Twelve light insulators' cohesive energies were 0.1 to 0.4 eV per atom below the measurements in Goldzak et al. (2022). VASP gives the exchange and correlation energies. In a second check, our DFT code repeats them for the crystal and most elements, but no free atom. Our own scripts combine and extrapolate runs with several cutoffs, k-meshes, boxes and frozen cores.", "caveats": ["The error is judged from the changes with the k-mesh and from tests against a second program. The cohesive energy's error also has an allowance for the free atoms, which is largest, and partly a guess, for an open d shell. Both errors leave out the RPA's own error.", "The RPA's orbitals, r²SCAN's and not PBEsol's, were chosen here partly because they matched measured energies and volumes slightly better, in tests that may have included this crystal."]}, "notes": ["VASP calculated the energy by the RPA, with exact exchange, on r²SCAN's orbitals, for the structure that r²SCAN+rVV10 relaxed, and moved no atom.", "The error is judged from the changes with the k-mesh and from tests against a second program. The cohesive energy's error also has an allowance for the free atoms, which is largest, and partly a guess, for an open d shell. Both errors leave out the RPA's own error. The calculations went as far as 27 k-points for WCl₆, with reduced cutoffs on the finest mesh."], "structure": {"cell": {"a": 6.054, "c": 16.627}, "sites": [["W", "3a", 0, 0, 0], ["Cl", "18f", 0.0042, 0.3112, 0.0796]], "relaxed_in": "r²SCAN+rVV10", "starting_structure": "a measured one from the Crystallography Open Database"}, "values": {"formation_energy_by_the_RPA_in_eV_per_atom": -0.89, "cohesive_energy_by_the_RPA_in_eV_per_atom": 3.09}, "notes_on_the_results": {"notes": ["Formation energy by the RPA: −0.89 ± 0.03 eV per atom, from bcc W (space group Im-3m) and Cl₂ molecules, whose energies were found beforehand. Solid W is as r²SCAN+rVV10 relaxed it.", "r²SCAN+rVV10 itself gives a formation energy of −1.119 eV per atom.", "Cohesive energy by the RPA: 3.09 ± 0.05 eV per atom, from free atoms, without zero-point motion. For comparison, it gives 8.43 for bcc W and 1.16 for Cl₂ molecules, in eV per atom.", "r²SCAN+rVV10 itself gives a cohesive energy of 3.44 eV per atom. All of these leave out spin–orbit coupling, which lowers a free atom of W, whose shell is open. That alone would make a measured cohesive energy lower, by up to about 0.08 eV per atom."], "on_the_method": {"uncertainty_of_the_calculation": {"formation energy": "0.03 eV per atom", "cohesive energy": "0.05 eV per atom"}}}, "run_times": {"this_calculation": ["Choice of k-meshes: 2 s on 4 vCPUs (AMD EPYC).", "VASP, r²SCAN ground state, 4 runs (7 atoms): from 18 s (2×2×2 k-mesh) to 30 s (6×6×6 k-mesh) on 16 vCPUs, summing to 90 s.", "VASP, RPA@r²SCAN total energy with its ground state (7 atoms, 2×2×2 k-mesh, 400 eV cutoff, all bands, 267 eV response cutoff): 13 min on 32 vCPUs (AMD EPYC).", "VASP, RPA@r²SCAN total energy at reduced cutoffs with its ground state, 2 runs (7 atoms, 320 eV cutoff, bands to 220 eV, 150 eV response cutoff): 3.0 min (2×2×2 k-mesh) and 8.3 min (16 k-points) on 16 vCPUs (AMD EPYC).", "VASP, RPA@r²SCAN total energy at reduced cutoffs with its ground state (7 atoms, 3×3×3 k-mesh, 320 eV cutoff, bands to 220 eV, 150 eV response cutoff): 7.1 min on 32 vCPUs (AMD EPYC).", "Together these used 14 vCPU-hours."]}}